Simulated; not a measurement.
{"formula": "Na2HgNiF7", "space_group": "Imma", "property": "relaxed structure and formation energy", "method": {"name": "r²SCAN+U (U = 2.4 eV on Ni)", "program": "dft", "known_error": "On oxides and halides with a U in our tests, it missed measured formation enthalpies by 0.03 eV per atom and volumes by 1% on average. Its competing phases and elements may have used any of our builds. Put on one zero, their energies agreed within 0.13 meV per atom in nine of ten, but about one magnetic run in fifty ended in another state."}, "notes": ["A learned potential took the relaxation's first steps, and DFT finished it. No distortion of lower symmetry was looked for, except any that an order of spins or orbitals brings, so the crystal may be unstable against one.", "The values with spin–orbit coupling rest on a further run, with no atom moved and the spins started along c. All the others leave it out.", "The hull is built from a list of measured and predicted phases of these elements, in the same method. Most of those were relaxed by a learned potential and then loosely by DFT, which in a few left the potential's cell as it was.", "The energies of the metals with a U, and of O₂, F₂ and Cl₂, each have a shift that is fitted to measured formation enthalpies.", "In our tests on fluorides of Cr and Co, the method favoured the metal's higher valence by about 0.2 eV per metal atom, which bears on the energy above the hull.", "A label such as Na1 counts that element's sites, in the structure's order.", "The formation energy is relative to bcc Na, solid Hg, Ni's fitted energy and F₂'s fitted energy.", "Our list of phases has no other structure of this formula, so none was compared.", "Its gap is called direct or indirect in the zone of the magnetic cell, which is twice as large as the crystal's primitive cell and folds its bands.", "In our tests on five chlorides and bromides, the gap in r²SCAN with a U was up to 1.5 eV too narrow. We have tested no fluoride, whose gap may be several eV too narrow.", "r²SCAN+U can choose the wrong magnetic order, or give one to a crystal that really has none."], "caution": "Some of these results are doubtful; see the notes after them.", "structure": {"cell": {"a": 7.795, "b": 10.398, "c": 7.092}, "sites": [["Na", "4a", 0, 0, 0], ["Na", "4c", 0.25, 0.25, 0.25], ["Hg", "4b", 0, 0, 0.5], ["Ni", "4d", 0.25, 0.25, 0.75], ["F", "4e", 0, 0.25, 0.6942], ["F", "8h", 0, 0.1154, 0.2658], ["F", "16j", 0.2245, 0.1284, 0.9312]], "relaxed_in": "r²SCAN+U (U = 2.4 eV on Ni)", "before_relaxation": {"source": "a guess, made by putting other elements into another crystal's structure, and relaxing or resizing it with learned potentials", "space_group": "Imma", "cell": {"a": 7.727, "b": 10.458, "c": 7.158}, "sites": [["Na", "4a", 0, 0, 0], ["Na", "4c", 0.25, 0.25, 0.25], ["Hg", "4b", 0, 0, 0.5], ["Ni", "4d", 0.25, 0.25, 0.75], ["F", "4e", 0, 0.25, 0.7134], ["F", "8h", 0, 0.1175, 0.2646], ["F", "16j", 0.2305, 0.1285, 0.9363]]}}, "values": {"formation_energy_eV_per_atom": -2.267, "energy_above_hull_meV_per_atom": 0, "band_gap_eV": 1.51, "gap_is_direct": false, "least_direct_gap_eV": 1.52, "density_g_per_cm3": 5.06, "volume_Å3_per_atom": 13.06, "magnetic_order": "antiferromagnetic", "kind_of_order_is_decided_in_this_method": true, "net_moment_μB_per_formula_unit": 0.0, "formation_energy_with_spin_orbit_eV_per_atom": -2.264, "band_gap_with_spin_orbit_eV": 1.49, "dimensions_of_bonding": 3, "is_polar": false, "nearest_neighbours_Å": {"Ni–F": 1.81, "Hg–F": 2.05, "Na–F": 2.23}, "neighbours": {"Na1": "6 F (2 at 2.23 and 4 at 2.25 Å) [NaF₆ octahedron, angles 78 to 102°]", "Na2": "8 F (4 at 2.40 and 4 at 2.60 Å) [NaF₈ cube]", "Hg": "6 F (2 at 2.05 and 4 at 2.58 Å, the nearest two 180° apart) [2 more F at 2.94 Å]", "Ni": "6 F (4 at 1.81 and 2 at 1.99 Å) [NiF₆ octahedron]", "F1": "2 Ni at 1.99 Å (157° apart)", "F2": "1 Hg at 2.05 Å and 3 Na (1 at 2.23 and 2 at 2.40 Å)", "F3": "1 Ni at 1.81 Å, 2 Na at 2.25 and 2.60 Å and 1 Hg at 2.58 Å"}, "shortest_distances_of_other_pairs_Å": {"Na–Hg": 3.55, "Na–Ni": 3.55, "Na–Na": 3.7, "Hg–Ni": 3.7, "Ni–Ni": 3.9}, "lowest_mixture_of_other_formulas": [{"formula": "Na2NiF5", "space_group": "P2_1/c", "share_of_atoms": 0.727, "formation_energy_eV_per_atom": -2.507, "structure_is_by_analogy": true}, {"formula": "HgF2", "space_group": "Fm-3m", "share_of_atoms": 0.273, "formation_energy_eV_per_atom": -1.628, "structure_is_from": "the Materials Project"}], "energy_above_that_mixture_meV_per_atom": -1}, "notes_on_the_results": {"notes": ["Through its 6 F, Na1 shares edges with 4 Na and 2 Hg, and corners with 2 Hg and 4 Ni. Through its 8 F, Na2 shares edges with 6 Na, 4 Hg and 2 Ni. Through its 6 F, Hg shares edges with 6 Na, and corners with 2 Na and 4 Ni. Through its 6 F, Ni shares edges with 2 Na, and corners with 4 Na, 4 Hg and 2 Ni (Ni–F–Ni 157°).", "Occupations of the d shells' natural orbitals, out of 1 for each spin, with U = 2.4 eV on Ni: Ni, majority 1.00 × 3, 0.99, 0.46 and minority 1.00 × 3, 0.31, 0.21.", "The electrons with a U may settle in several states, and this is the lowest that a search found in this cell."]}, "run_times": {"relaxation_and_ground_state": ["The learned potential PET-OMat, first guess at the structure, which DFT may not use (22 atoms): 7 s on 4 vCPUs (AMD EPYC).", "r²SCAN+U single point, 7 runs: from 21 s (22 atoms, 3×3×3 k-mesh, spin-polarised) to 46 s (22 atoms, 4×4×4 k-mesh, spin-polarised, light settings) on 4 vCPUs (Intel Xeon), summing to 3.8 min.", "r²SCAN+U single point, 12 runs (spin-polarised): from 14 s (44 atoms, 32 k-points, light settings) to 1.9 min (88 atoms, 16 k-points, light settings) on 16 vCPUs, summing to 8.7 min.", "r²SCAN+U search for the lowest filling of the orbitals, 3 runs (spin-polarised, light settings): from 43 s (44 atoms, 4 k-points) to 11 min (22 atoms, 2×2×2 k-mesh) on 4 vCPUs (Intel Xeon), summing to 15 min.", "r²SCAN+U relaxation, 2 runs (spin-polarised): 33 s (22 atoms, 4×4×4 k-mesh, 7 steps) and 63 s (44 atoms, 24 k-points, 6 steps) on 16 vCPUs (Intel Xeon).", "r²SCAN+U single point with band energies, 3 runs (44 atoms, spin-polarised): from 31 s (18 k-points, bands at 12 k-points) to 77 s (72 k-points, bands at 26 k-points) on 16 vCPUs (Intel Xeon), summing to 3.0 min.", "r²SCAN+U+SOC single point with band energies (44 atoms, 18 k-points, bands at 12 k-points): 1.9 min on 16 vCPUs (Intel Xeon).", "Together these used 5.3 vCPU-hours."]}}